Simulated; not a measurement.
{"formula": "In2TeSe2", "space_group": "I4_1md", "property": "shifts of the vibrations at Γ with pressure", "method": {"name": "harmonic modes at Γ, from force constants by displacements in r²SCAN+rVV10, in cells with 2% less and more volume, with the shape and atoms relaxed", "program": "The DFT code, with our own scripts for the modes and their slopes", "known_error": "In our tests on 14 insulators without moments, half of 62 measured slopes, all under 10 cm⁻¹ per GPa, were met within 0.4, and nine in ten within 1.1."}, "notes": ["A Grüneisen parameter is −d ln ν/d ln V, and a slope is that times the frequency over the bulk modulus, both at zero pressure and 0 K.", "Under 50 cm⁻¹ neither a Grüneisen parameter nor a slope counts as a value, since a small error in the forces can change them much.", "In our tests, two codes' Grüneisen parameters differed by up to 0.15 for lines above 170 cm⁻¹, and mostly by up to 0.4 for those from 90 to 150, and none under 90 was compared. For a line near 90 cm⁻¹ that pressure softens fast, they were −5.9 and −4.4.", "Polar modes are taken at their transverse frequencies.", "The values leave out spin–orbit coupling.", "The remaining notes are on the crystal's structure and ground state.", "The gap in r²SCAN+rVV10 is typically 20 to 30% too narrow, by our tests.", "With spin–orbit coupling a gap in r²SCAN+rVV10 is usually too narrow, so it needn't be nearer the real one than the gap without."], "values": {"highest_mode_slope_cm-1_per_GPa": 8.2, "highest_mode_gruneisen_parameter": 0.63, "least_gruneisen_parameter_of_modes_from_50_cm-1": -0.2, "modes": [{"frequency_cm-1": 29, "symmetry": "B2", "allowed_in": "Raman", "gruneisen_parameter": null, "slope_cm-1_per_GPa": null, "kinetic_energy_and_motion": "In 62%, Se 38%"}, {"frequency_cm-1": 37, "symmetry": "E", "allowed_in": "Raman and infrared", "gruneisen_parameter": null, "slope_cm-1_per_GPa": null, "kinetic_energy_and_motion": "Te 82%"}, {"frequency_cm-1": 40, "symmetry": "E", "allowed_in": "Raman and infrared", "gruneisen_parameter": null, "slope_cm-1_per_GPa": null, "kinetic_energy_and_motion": "In 54%, Te 26%, Se 20%"}, {"frequency_cm-1": 56, "symmetry": "B1", "allowed_in": "Raman", "gruneisen_parameter": 0.6, "slope_cm-1_per_GPa": 1.8, "kinetic_energy_and_motion": "Te 53%, In 35%"}, {"frequency_cm-1": 65, "symmetry": "A2", "allowed_in": "neither Raman nor infrared", "gruneisen_parameter": -0.2, "slope_cm-1_per_GPa": -0.6, "kinetic_energy_and_motion": "In 72%, Se 28%"}, {"frequency_cm-1": 65, "symmetry": "E", "allowed_in": "Raman and infrared", "gruneisen_parameter": 0.0, "slope_cm-1_per_GPa": 0.1, "kinetic_energy_and_motion": "In 47%, Se 47%"}, {"frequency_cm-1": 87, "symmetry": "A1", "allowed_in": "Raman and infrared", "gruneisen_parameter": 0.1, "slope_cm-1_per_GPa": 0.7, "kinetic_energy_and_motion": "In 51%, Te 30%, Se 19%"}, {"frequency_cm-1": 123, "symmetry": "B1", "allowed_in": "Raman", "gruneisen_parameter": 0.1, "slope_cm-1_per_GPa": 0.6, "kinetic_energy_and_motion": "Se 47%, In 46%"}, {"frequency_cm-1": 147, "symmetry": "A1", "allowed_in": "Raman and infrared", "gruneisen_parameter": 0.4, "slope_cm-1_per_GPa": 3.5, "kinetic_energy_and_motion": "Se 50%, Te 38%"}, {"frequency_cm-1": 154, "symmetry": "E", "allowed_in": "Raman and infrared", "gruneisen_parameter": 0.3, "slope_cm-1_per_GPa": 2.4, "kinetic_energy_and_motion": "Se 51%, Te 43%"}, {"frequency_cm-1": 156, "symmetry": "B2", "allowed_in": "Raman", "gruneisen_parameter": 0.5, "slope_cm-1_per_GPa": 4.4, "kinetic_energy_and_motion": "Se 62%, In 38%; stretches In–Se"}, {"frequency_cm-1": 163, "symmetry": "B1", "allowed_in": "Raman", "gruneisen_parameter": 0.3, "slope_cm-1_per_GPa": 2.5, "kinetic_energy_and_motion": "Se 36%, Te 36%, In 28%; stretches In–Te"}, {"frequency_cm-1": 166, "symmetry": "E", "allowed_in": "Raman and infrared", "gruneisen_parameter": 0.2, "slope_cm-1_per_GPa": 2.1, "kinetic_energy_and_motion": "In 47%, Se 41%; stretches In–Se"}, {"frequency_cm-1": 167, "symmetry": "A2", "allowed_in": "neither Raman nor infrared", "gruneisen_parameter": 0.8, "slope_cm-1_per_GPa": 7.1, "kinetic_energy_and_motion": "Se 72%, In 28%; stretches In–Se"}, {"frequency_cm-1": 192, "symmetry": "A1", "allowed_in": "Raman and infrared", "gruneisen_parameter": 0.4, "slope_cm-1_per_GPa": 4.2, "kinetic_energy_and_motion": "Se 70%, In 30%; stretches In–Se"}, {"frequency_cm-1": 198, "symmetry": "E", "allowed_in": "Raman and infrared", "gruneisen_parameter": 0.63, "slope_cm-1_per_GPa": 7.0, "kinetic_energy_and_motion": "Se 61%, In 38%; stretches In–Se"}, {"frequency_cm-1": 205, "symmetry": "B1", "allowed_in": "Raman", "gruneisen_parameter": 0.6, "slope_cm-1_per_GPa": 6.9, "kinetic_energy_and_motion": "In 52%, Se 48%; stretches In–Se"}, {"frequency_cm-1": 213, "symmetry": "E", "allowed_in": "Raman and infrared", "gruneisen_parameter": 0.62, "slope_cm-1_per_GPa": 7.4, "kinetic_energy_and_motion": "In 51%, Se 42%; stretches In–Se"}, {"frequency_cm-1": 231, "symmetry": "A1", "allowed_in": "Raman and infrared", "gruneisen_parameter": 0.51, "slope_cm-1_per_GPa": 6.5, "kinetic_energy_and_motion": "In 62%, Se 31%; stretches In–Se and In–Te"}, {"frequency_cm-1": 232, "symmetry": "B1", "allowed_in": "Raman", "gruneisen_parameter": 0.63, "slope_cm-1_per_GPa": 8.2, "kinetic_energy_and_motion": "Se 57%, In 38%; stretches In–Se"}], "bulk_modulus_GPa": 18, "percent_change_of_axes_for_1_percent_of_volume": {"a": 0.3, "c": 0.41}}, "structure": {"cell": {"a": 7.698, "c": 11.441}, "sites": [["In", "8b", 0, 0.2301, 0], ["Te", "4a", 0, 0, 0.5944], ["Se", "8b", 0, 0.2458, 0.2265]], "relaxed_in": "r²SCAN+rVV10", "starting_structure": "a calculated one, made by putting other elements into a structure from the Materials Project or the Crystallography Open Database and relaxing it with the learned potential PET-OMat"}, "ground_state": {"method": "r²SCAN+rVV10", "program": "dft", "energy_above_hull_meV_per_atom": 9, "magnetic_order": "none"}, "notes_on_the_results": {"notes": ["A separate calculation of its harmonic spectrum, by frozen waves, found no imaginary mode at its own wavevectors."]}, "run_times": {"this_property": ["r²SCAN+rVV10 relaxation in a fixed cell, 5 runs (10 atoms, 5×5×5 k-mesh): from 12 s (3 steps) to 16 s (5 steps) on 16 vCPUs (AMD EPYC), summing to 73 s.", "r²SCAN+rVV10 finite-difference Γ-point phonons with their ground state, 3 runs (10 atoms, 75 k-points): 60 to 93 s each on 16 vCPUs (AMD EPYC), summing to 3.9 min.", "Together these used 81 vCPU-minutes."]}}